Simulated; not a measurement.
{"formula": "PaOBrCl", "space_group": "R3m", "property": "magnetic ground state among collinear orders", "method": {"name": "r²SCAN+rVV10", "program": "dft", "known_error": "On compounds of Ce, Yb and the actinides in our tests, it told rightly whether a magnet has a net moment or is an antiferromagnet in 29 of 41, and gave moments to 30 of 43 that have no magnetic order. Its competing phases and elements may have used any of our builds. Put on one zero, their energies agreed within 0.13 meV per atom in nine of ten, but about one magnetic run in fifty ended in another state."}, "notes": ["The moments are spins alone, and a site's is that within a sphere whose radius is about 0.4 of its atom's shortest bond.", "The values with spin–orbit coupling rest on a further run, with no atom moved and the spins started along c. All the others leave it out.", "The polarisation is averaged over about 0.1 eV.", "Few compounds of Pa have been made, so a missing competing phase is likelier than usual.", "A partly filled 5f shell has several states in r²SCAN, and a calculation can end in one that is up to 0.1 eV per atom above the lowest, with another gap and another ranking of the magnetic orders.", "The moments on protactinium are the spins alone, without the orbital moment, which opposes the spin and is usually as large or larger. The real moments on protactinium, and their order, may be quite different, or they may vanish.", "r²SCAN+rVV10 can give a metal moments that are too large, or that the real one lacks, and can choose the wrong order."], "caution": "Some of these results are doubtful; see the notes after them.", "values": {"magnetic_order": "ferromagnetic", "kind_of_order_is_decided_in_this_method": false, "net_moment_μB_per_formula_unit": 1.0, "magnetisation_T": 0.13, "site_moments_μB": {"Pa": 0.65}, "spin_polarisation_at_fermi_level_percent": 100, "whole_band_gap_of_the_insulating_spin_eV": 3.35, "with_spin_orbit": {"sizes_of_spin_moments_μB": {"Pa": 0.58}, "net_spin_moment_μB_per_formula_unit": 0.93}, "without_it_on_the_same_k_points": {"sizes_of_spin_moments_μB": {"Pa": 0.65}, "net_spin_moment_μB_per_formula_unit": 1.0}, "list_of_orders": [{"order": "parallel spins", "energy_meV_per_magnetic_atom": 0}, {"order": "spins opposed in none of the Pa–Pa pairs at 3.82 Å, none at 6.62 Å and all at 7.47 Å", "energy_meV_per_magnetic_atom": 0.4}, {"order": "spins opposed in 1/3 of the Pa–Pa pairs at 3.82 Å, 2/3 at 6.62 Å and 1/6 at 7.47 Å (0.4 to 0.7 μB on Pa)", "energy_meV_per_magnetic_atom": 44}, {"order": "spins opposed in 2/3 of the Pa–Pa pairs at 3.82 Å, 1/3 at 6.62 Å and 1/3 at 7.47 Å (0.5 μB on Pa)", "energy_meV_per_magnetic_atom": 70}]}, "structure": {"cell": {"a": 3.822, "c": 21.414}, "sites": [["Pa", "3a", 0, 0, 0], ["O", "3a", 0, 0, 0.3335], ["Br", "3a", 0, 0, 0.5664], ["Cl", "3a", 0, 0, 0.7586]], "relaxed_in": "r²SCAN+rVV10", "starting_structure": "a calculated one from the Alexandria database"}, "ground_state": {"method": "r²SCAN+rVV10", "program": "dft", "energy_above_hull_meV_per_atom": 14}, "notes_on_the_results": {"notes": ["By their coarse meshes of k-points, the list's energies can be several meV off.", "The magnetic order is undecided, since the lowest states are too close to rank with confidence. One of them has opposed spins and no net moment, and the values are for another.", "This is the lowest state found from 11 collinear starts. The list's distances and energies, per Pa, are from rougher runs with fewer k-points, on the structure relaxed from parallel spins. With the two compared states relaxed and with the full k-points, the best other state lies 0.4 meV per Pa higher. The list leaves out further states, from +78 up.", "It is a half-metal, with its gap in the minority spin. r²SCAN puts the filled 5f levels of protactinium too high and the empty ones too low, which can close a gap, and then makes its magnetic order and spin polarisation unreliable. Such salts are usually insulators, so the real crystal may well have a gap.", "Spin–orbit coupling takes the ground state's density of states at the Fermi level from 0.07 to 0.15 per eV per atom."]}}